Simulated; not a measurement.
{"material": "amorphous SiO₂/largely crystalline HfO₂ with an oxide layer of 75% Ge and 25% Pm", "family": "dipole layers between amorphous silica and largely crystalline hafnia", "design": {"dopant": "Ge", "codopant": "Pm", "share": 25}, "added_cations_1e14_per_cm2": {"Ge": 5.44, "Pm": 1.81}, "method": "Learned potentials made this structure. NEP89 quenched the two films, and PET-MAD relaxed them, and then, with every mass set to 25 u, melted the middle of the stack at 5000 K, held it at 3200 K for 4.5 ps, cooled it to 1400 K in 9 ps and then to 100 K, and relaxed it. r²SCAN in our DFT code at 500 eV (PAW, Γ point, dipole correction) then relaxed it for up to 12 steps, towards 0.12 eV/Å. Atoms tagged 0 stayed where the potentials put them, and those tagged 2 moved as one body. The undoped stacks' and crystalline oxides' values were calculated beforehand in our DFT code, with the same PAW files. A threshold shift is the vacuum step of a blank, which is the same stack with a layer of HfO₂, less this stack's. The learned potential is poor for open 4f shells, so it melted La in place of Pm, and only the DFT relaxation tells the two apart. There Pm is trivalent, with its 4f electrons held in the core, so their levels are left out of the gap.", "check_against_measurements": "This method missed its check: for six elements, differences between mean shifts were 0.32 V off, where 0.25 was allowed and predicting no change gives 0.44. That supports a large change's direction, and not its size. The other quantities are unchecked. No measured shift was compared for Ge. No measured shift was compared for Pm.", "limits": "There is no silicon channel, gate metal or fixed charge, and the layer was put at the interface by hand. The potentials have no explicit long-range electrostatics. PET-MAD's energies favour large dipoles more than r²SCAN's do, so it probably exaggerates differences between layers. The slab's free faces can set its gap. The melt's height is fixed by an assumed volume for each oxide, which the added thickness mostly repeats.", "note": "This is one small glass. Its step scatters from glass to glass by 0.6 to 1.2 V, depending on the layer, so only the mean of many is a prediction. A state's shares are as our DFT code divides it among the atoms, and another division would give other shares.", "caution": "Some of these results are doubtful; see the notes after them.", "zero_of_the_shifts": "The blank only adds HfO₂ to HfO₂, which should shift nothing, yet its vacuum step lies 0.26 ± 0.05 V from that of the stack with no layer, for an unknown cause. So the zero of these shifts is unsure by about that much, and those from the blank were mostly more negative than the measured ones. This layer's mean shift is negative from the blank and positive from the stack with no layer, so the calculation doesn't show which way it moves a threshold.", "threshold_shift_of_all_cells_V": {"mean": -0.128, "standard_error": 0.075, "cells": 126, "mean_from_the_stack_with_no_layer": 0.147}, "r2SCAN": {"vacuum_step_hafnia_less_silica_eV": -0.771, "slab_gap_eV": 3.814, "highest_filled_state_shares": {"Si": 0.0, "O": 0.96, "Hf": 0.04, "Ge": 0.0, "Pm": 0.0}, "lowest_empty_state_shares": {"Si": 0.06, "O": 0.64, "Hf": 0.05, "Ge": 0.22, "Pm": 0.03}, "threshold_shift_V": -1.321, "largest_force_left_eV_per_angstrom": 0.064, "dopants": {"Ge": {"effective_coordination_number": 3.87, "oxygen_bond_angstrom": 1.746, "share_of_its_oxygens_on_Si": 0.29, "share_of_its_oxygens_on_Hf": 0.43}, "Pm": {"effective_coordination_number": 5.33, "oxygen_bond_angstrom": 2.373, "share_of_its_oxygens_on_Si": 0.0, "share_of_its_oxygens_on_Hf": 0.75}}, "Si_O_Si_bridges": 45, "oxygens_on_one_Si": 6, "O_O_bonds": 0}, "structure_from_the_learned_potentials": {"cell_angstrom": [10.5, 10.5, 29.0], "elements": "Si O Si Si Si O O O O Si O O Si O O O O O Si O O Si O O Si Si O Si O Si O O O O Si O O Si O Si O O O Si Si O Si Si Si O Si O O O Si O O O O O O O O Si O O O O O Si O O O Hf Hf Hf Hf Hf Hf O Hf O Hf O O O O O Hf Hf O O O O Hf O O O Hf O O O O O Hf O O O O Hf Hf Hf Hf O O O O O O O O Hf O Hf O O O Hf O O O O Hf O O O O Hf O Hf O O Hf O O Ge O O O O Ge O Ge O Pm O O O Ge O Pm O Ge O Ge O O", "tags": "11110110001110111110001100100110001001000111100100111100011001000011011112122121111121212221122221111212121121221211221111211221112211222222122211111111111111111111111", "positions_angstrom": [[8.322, 8.846, 11.833], [9.195, 10.197, 11.883], [5.516, 8.699, 10.803], [2.297, 7.314, 9.395], [8.864, 7.868, 6.278], [10.174, 2.114, 11.744], [1.673, 6.064, 10.239], [5.533, 2.681, 6.616], [7.373, 4.471, 5.976], [2.384, 2.802, 8.831], [2.853, 9.625, 12.924], [9.29, 4.035, 10.253], [4.992, 4.72, 11.696], [10.433, 10.126, 8.506], [4.553, 9.853, 10.214], [8.756, 1.195, 9.729], [8.688, 8.088, 10.434], [3.251, 1.666, 9.618], [7.733, 7.449, 9.276], [9.747, 3.645, 5.327], [7.304, 3.575, 8.42], [9.928, 2.061, 5.707], [5.959, 5.734, 12.521], [8.598, 7.988, 13.177], [4.35, 5.27, 8.735], [6.373, 3.944, 7.126], [2.286, 8.482, 10.532], [0.784, 9.171, 7.494], [3.167, 4.187, 8.616], [1.961, 5.559, 11.745], [0.808, 4.478, 12.014], [6.188, 0.344, 5.597], [8.029, 0.079, 7.442], [1.421, 7.861, 8.18], [0.114, 3.441, 10.953], [2.064, 2.247, 7.368], [4.922, 0.519, 7.949], [5.973, 1.796, 11.892], [10.311, 8.581, 6.357], [8.949, 4.845, 6.108], [3.718, 6.763, 8.815], [2.06, 7.011, 12.719], [6.733, 9.205, 11.735], [8.497, 4.54, 8.959], [4.611, 0.798, 9.497], [1.906, 10.106, 6.811], [2.13, 1.106, 6.234], [8.905, 1.191, 11.356], [5.07, 1.144, 6.449], [5.334, 5.141, 7.467], [2.954, 8.354, 11.998], [4.473, 7.836, 11.737], [5.763, 1.591, 10.29], [7.764, 5.87, 9.454], [7.746, 10.481, 5.836], [3.649, 1.097, 5.651], [9.071, 6.394, 5.603], [5.162, 4.95, 10.112], [5.383, 3.26, 12.236], [9.815, 1.931, 7.336], [0.899, 1.515, 5.236], [5.202, 0.701, 12.785], [9.45, 4.824, 7.665], [9.256, 0.728, 8.275], [8.181, 7.773, 7.763], [7.981, 8.925, 5.397], [3.404, 4.931, 12.016], [7.579, 1.764, 12.083], [8.751, 1.072, 5.119], [8.018, 8.199, 14.697], [6.204, 7.92, 9.563], [1.111, 3.08, 9.748], [5.333, 3.605, 16.874], [7.026, 9.202, 23.452], [3.546, 4.823, 16.537], [8.776, 6.618, 22.353], [5.273, 1.366, 22.35], [3.664, 5.356, 19.745], [5.273, 6.615, 22.354], [5.427, 4.024, 19.797], [7.003, 5.328, 19.755], [8.805, 0.975, 20.17], [9.011, 2.136, 18.478], [4.601, 5.594, 15.05], [1.772, 10.496, 23.821], [0.266, 3.352, 18.498], [0.028, 5.209, 21.873], [1.72, 5.872, 20.098], [0.025, 9.204, 23.452], [1.773, 6.616, 22.357], [0.021, 10.458, 21.868], [2.122, 1.424, 20.168], [3.222, 3.715, 18.562], [3.522, 10.453, 21.866], [0.024, 3.952, 23.454], [7.025, 2.479, 22.062], [1.772, 2.802, 23.878], [10.322, 6.142, 14.141], [8.718, 7.513, 18.033], [1.998, 5.895, 15.675], [8.418, 8.962, 19.567], [8.775, 8.053, 23.879], [5.216, 1.126, 20.274], [5.273, 10.494, 23.823], [6.853, 10.307, 19.595], [0.025, 7.734, 22.062], [8.518, 3.877, 19.646], [0.224, 2.766, 14.544], [8.772, 10.495, 23.827], [3.362, 10.185, 19.744], [8.775, 1.366, 22.352], [3.524, 9.202, 23.451], [10.34, 9.809, 19.869], [1.774, 8.056, 23.881], [8.289, 3.493, 16.968], [1.703, 9.21, 20.214], [7.026, 10.452, 21.867], [3.523, 7.728, 22.065], [5.165, 9.222, 19.366], [8.839, 7.738, 16.004], [6.92, 1.592, 18.427], [5.09, 2.424, 18.69], [0.024, 2.486, 22.059], [1.876, 2.073, 18.239], [3.857, 6.212, 17.899], [7.025, 7.729, 22.063], [8.771, 5.244, 23.824], [1.214, 9.499, 16.911], [1.277, 8.588, 15.145], [7.222, 4.492, 14.777], [5.274, 2.802, 23.876], [3.52, 5.201, 21.871], [10.324, 5.052, 19.666], [5.279, 6.471, 20.294], [7.022, 5.203, 21.868], [3.523, 2.479, 22.063], [5.272, 5.244, 23.826], [3.523, 3.951, 23.454], [8.776, 2.803, 23.88], [1.771, 1.368, 22.348], [2.866, 9.139, 17.819], [5.274, 8.053, 23.877], [7.024, 3.95, 23.452], [1.774, 5.245, 23.833], [10.496, 8.585, 18.154], [6.115, 5.768, 14.256], [8.817, 6.413, 20.189], [6.994, 6.483, 18.105], [6.597, 1.628, 15.488], [6.595, 7.362, 14.782], [1.23, 6.984, 14.547], [3.02, 1.654, 14.043], [6.853, 3.273, 16.024], [6.912, 9.65, 17.423], [4.939, 8.308, 17.075], [9.01, 0.867, 16.84], [2.2, 3.29, 16.308], [0.334, 0.664, 18.496], [1.686, 2.088, 15.063], [9.975, 5.92, 17.903], [10.141, 4.594, 15.813], [4.436, 9.759, 15.272], [7.533, 0.283, 16.186], [7.7, 9.783, 14.759], [3.963, 0.159, 13.907], [1.539, 0.9, 16.355], [3.69, 1.098, 18.128]]}, "structure_after_r2SCAN": {"cell_angstrom": [10.5, 10.5, 29.0], "elements": "Si O Si Si Si O O O O Si O O Si O O O O O Si O O Si O O Si Si O Si O Si O O O O Si O O Si O Si O O O Si Si O Si Si Si O Si O O O Si O O O O O O O O Si O O O O O Si O O O Hf Hf Hf Hf Hf Hf O Hf O Hf O O O O O Hf Hf O O O O Hf O O O Hf O O O O O Hf O O O O Hf Hf Hf Hf O O O O O O O O Hf O Hf O O O Hf O O O O Hf O O O O Hf O Hf O O Hf O O Ge O O O O Ge O Ge O Pm O O O Ge O Pm O Ge O Ge O O", "tags": "11110110001110111110001100100110001001000111100100111100011001000011011112122121111121212221122221111212121121221211221111211221112211222222122211111111111111111111111", "positions_angstrom": [[8.329, 8.883, 11.774], [9.224, 10.216, 11.849], [5.522, 8.72, 10.772], [2.303, 7.322, 9.389], [8.864, 7.868, 6.278], [10.193, 2.123, 11.734], [1.663, 6.082, 10.225], [5.533, 2.681, 6.616], [7.373, 4.471, 5.976], [2.384, 2.802, 8.831], [2.866, 9.649, 12.89], [9.3, 4.044, 10.252], [5.019, 4.755, 11.664], [10.433, 10.126, 8.506], [4.558, 9.868, 10.188], [8.756, 1.212, 9.718], [8.704, 8.106, 10.394], [3.248, 1.67, 9.62], [7.732, 7.446, 9.27], [9.747, 3.645, 5.327], [7.304, 3.575, 8.42], [9.928, 2.061, 5.707], [5.994, 5.82, 12.402], [8.557, 8.02, 13.115], [4.35, 5.27, 8.735], [6.373, 3.944, 7.126], [2.3, 8.502, 10.508], [0.784, 9.171, 7.494], [3.167, 4.187, 8.616], [1.978, 5.582, 11.726], [0.843, 4.485, 11.993], [6.188, 0.344, 5.597], [8.029, 0.079, 7.442], [1.421, 7.861, 8.18], [0.128, 3.452, 10.949], [2.064, 2.247, 7.368], [4.922, 0.519, 7.949], [5.988, 1.838, 11.877], [10.311, 8.581, 6.357], [8.949, 4.845, 6.108], [3.718, 6.763, 8.815], [2.072, 7.038, 12.688], [6.75, 9.269, 11.659], [8.499, 4.539, 8.962], [4.616, 0.82, 9.496], [1.906, 10.106, 6.811], [2.13, 1.106, 6.234], [8.919, 1.214, 11.345], [5.07, 1.144, 6.449], [5.334, 5.141, 7.467], [2.965, 8.376, 11.975], [4.484, 7.865, 11.714], [5.762, 1.629, 10.274], [7.772, 5.87, 9.456], [7.746, 10.481, 5.836], [3.649, 1.097, 5.651], [9.071, 6.394, 5.603], [5.186, 4.931, 10.077], [5.42, 3.309, 12.233], [9.815, 1.931, 7.336], [0.899, 1.515, 5.236], [5.208, 0.734, 12.741], [9.45, 4.824, 7.665], [9.256, 0.728, 8.275], [8.181, 7.773, 7.763], [7.981, 8.925, 5.397], [3.428, 4.965, 11.972], [7.593, 1.794, 12.058], [8.751, 1.072, 5.119], [7.966, 8.331, 14.607], [6.202, 7.914, 9.546], [1.101, 3.08, 9.728], [5.356, 3.778, 16.712], [6.995, 9.448, 23.271], [3.547, 4.976, 16.375], [8.745, 6.864, 22.172], [5.242, 1.613, 22.17], [3.644, 5.577, 19.554], [5.243, 6.862, 22.173], [5.409, 4.243, 19.609], [6.971, 5.552, 19.585], [8.768, 1.204, 19.997], [9.0, 2.327, 18.293], [4.532, 5.673, 14.817], [1.742, 10.743, 23.64], [0.248, 3.579, 18.241], [-0.002, 5.456, 21.693], [1.692, 6.064, 19.89], [-0.006, 9.451, 23.272], [1.743, 6.863, 22.176], [-0.01, 10.705, 21.688], [2.092, 1.653, 19.997], [3.207, 3.924, 18.384], [3.492, 10.7, 21.686], [-0.006, 4.199, 23.274], [6.995, 2.726, 21.882], [1.741, 3.049, 23.697], [10.267, 6.191, 14.081], [8.698, 7.732, 17.91], [1.925, 5.98, 15.609], [8.393, 9.191, 19.436], [8.745, 8.3, 23.699], [5.196, 1.35, 20.098], [5.243, 10.741, 23.642], [6.84, 10.535, 19.44], [-0.005, 7.981, 21.882], [8.493, 4.094, 19.436], [0.213, 2.929, 14.464], [8.742, 10.742, 23.646], [3.336, 10.395, 19.586], [8.745, 1.613, 22.171], [3.494, 9.449, 23.27], [10.317, 10.037, 19.715], [1.743, 8.303, 23.7], [8.311, 3.651, 16.762], [1.677, 9.437, 20.066], [6.996, 10.699, 21.686], [3.493, 7.975, 21.884], [5.146, 9.436, 19.221], [8.837, 7.948, 15.892], [6.895, 1.792, 18.24], [5.065, 2.63, 18.522], [-0.007, 2.733, 21.879], [1.855, 2.264, 18.058], [3.9, 6.407, 17.695], [6.995, 7.976, 21.883], [8.741, 5.491, 23.643], [1.219, 9.633, 16.774], [1.265, 8.672, 15.039], [7.21, 4.643, 14.624], [5.244, 3.049, 23.696], [3.49, 5.448, 21.69], [10.297, 5.262, 19.467], [5.248, 6.694, 20.113], [6.991, 5.45, 21.688], [3.493, 2.726, 21.882], [5.242, 5.49, 23.646], [3.492, 4.197, 23.273], [8.745, 3.05, 23.699], [1.741, 1.615, 22.168], [2.865, 9.307, 17.691], [5.244, 8.3, 23.696], [6.994, 4.197, 23.271], [1.743, 5.492, 23.653], [10.486, 8.782, 18.04], [6.094, 5.912, 14.139], [8.797, 6.634, 19.992], [6.95, 6.733, 17.944], [6.586, 1.779, 15.304], [6.542, 7.493, 14.732], [1.156, 7.063, 14.476], [2.971, 1.698, 13.875], [6.856, 3.416, 15.847], [6.883, 9.812, 17.273], [4.943, 8.487, 17.06], [8.972, 1.004, 16.693], [2.269, 3.389, 16.127], [0.304, 0.894, 18.346], [1.675, 2.207, 14.909], [9.941, 6.12, 17.715], [10.168, 4.702, 15.767], [4.438, 9.858, 15.231], [7.5, 0.425, 16.02], [7.655, 9.917, 14.596], [3.953, 0.22, 13.854], [1.518, 1.025, 16.204], [3.66, 1.297, 17.971]]}, "notes_on_the_results": {"known_limit": "Where our DFT code holds a lanthanide's 4f shell in the core, it uses pslibrary's PAW files with an added f projector. That projector was set by agreement with VASP, so a repeat in VASP isn't wholly independent. "}, "run_times": ["melt and quench of 2 cells with the learned potential PET-MAD, 64 runs (167 atoms): 2,065 to 4,726 s each on 4 vCPUs (AMD EPYC, Intel Xeon).", "r²SCAN relaxation in our DFT code, 127 runs (167 atoms): 105 to 1,175 s each on 16 vCPUs (AMD EPYC, Intel Xeon).", "HSE06 single point in our DFT code, 4 runs (167 atoms): 451 to 855 s each on 16 vCPUs (AMD EPYC)."]}